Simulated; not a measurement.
{"formula": "Ra2MgNpO6", "space_group": "Fm-3m", "property": "relaxed structure and formation energy", "method": {"name": "r²SCAN+U (U = 1 eV on Np)", "program": "dft", "known_error": "On 18 oxides and halides of Np and Pu in our tests, each left out of the fit of its elements' energies, it missed measured formation enthalpies by 0.04 eV per atom on average, but, partly against estimated enthalpies, it put some halides 0.05 to 0.27 too low."}, "notes": ["DFT took every step of the relaxation. No distortion of lower symmetry was looked for, except any that an order of spins or orbitals brings, so the crystal may be unstable against one.", "The values with spin–orbit coupling rest on a further run, with no atom moved and the spins started along c. All the others leave it out.", "The hull is built from a list of measured and predicted phases of these elements, in the same method. Most of those were relaxed by a learned potential and then loosely by DFT, which in a few left the potential's cell as it was.", "The energies of the metals with a U, and of O₂, F₂ and Cl₂, each have a shift that is fitted to measured formation enthalpies.", "The formation energy is relative to bcc Ra, hcp Mg, Np's fitted energy and O₂'s fitted energy.", "Our list of phases has no other structure of this formula, so none was compared.", "Nearly all the compounds of Ra from which the hull is built are copies of like elements' compounds, so a missing competing phase is likelier than usual.", "The moments on neptunium are the spins alone, without the orbital moment, which opposes the spin and is usually as large or larger. The real moments on neptunium, and their order, may be quite different, or they may vanish.", "Radium and neptunium have no stable isotopes, so this crystal is radioactive.", "Its gap is called direct or indirect in the zone of the magnetic cell, which is twice as large as the crystal's primitive cell and folds its bands.", "The formation energy isn't corrected for spin–orbit coupling.", "In our tests on NpO₂ and PuO₂, the gap in r²SCAN+U was 0.9 to 1.4 eV too narrow (against the measured gaps in McCleskey et al., J. Appl. Phys. 113, 013515, 2013).", "With spin–orbit coupling a gap in r²SCAN+U is usually too narrow, so it needn't be nearer the real one than the gap without.", "r²SCAN+U can choose the wrong magnetic order, or give one to a crystal that really has none."], "caution": "Some of these results are doubtful; see the notes after them.", "values": {"formation_energy_eV_per_atom": -3.142, "energy_above_hull_meV_per_atom": 0, "band_gap_eV": 2.94, "gap_is_direct": false, "least_direct_gap_eV": 2.96, "density_g_per_cm3": 8.84, "volume_Å3_per_atom": 15.21, "magnetic_order": "antiferromagnetic", "kind_of_order_is_decided_in_this_method": true, "net_moment_μB_per_formula_unit": 0.0, "band_gap_with_spin_orbit_eV": 2.45, "dimensions_of_bonding": 3, "is_polar": false, "nearest_neighbours_Å": {"Np–O": 2.08, "Mg–O": 2.16, "Ra–O": 3.0}, "neighbours": {"Ra": "12 O at 3.00 Å [RaO₁₂ cuboctahedron]", "Mg": "6 O at 2.16 Å [MgO₆ octahedron]", "Np": "6 O at 2.08 Å [NpO₆ octahedron]", "O": "1 Np at 2.08 Å, 1 Mg at 2.16 Å and 4 Ra at 3.00 Å"}, "shortest_distances_of_other_pairs_Å": {"Ra–Mg": 3.67, "Ra–Np": 3.67}, "lowest_mixture_of_other_formulas": [{"formula": "Ra2NpO5", "space_group": "C2/c", "share_of_atoms": 0.8, "formation_energy_eV_per_atom": -3.126, "structure_is_by_analogy": true}, {"formula": "MgO", "space_group": "Fm-3m", "share_of_atoms": 0.2, "formation_energy_eV_per_atom": -3.047, "structure_is_from": "the Materials Project"}], "energy_above_that_mixture_meV_per_atom": -32}, "structure": {"cell": {"a": 8.474}, "sites": [["Ra", "8c", 0.25, 0.25, 0.25], ["Mg", "4a", 0, 0, 0], ["Np", "4b", 0.5, 0.5, 0.5], ["O", "24e", 0.2548, 0, 0]], "relaxed_in": "r²SCAN+U (U = 1 eV on Np)", "before_relaxation": {"source": "a guess, made by putting other elements into another crystal's structure, with its cell estimated from like compounds, by learned potentials and a fit to DFT's volumes", "space_group": "Fm-3m", "cell": {"a": 8.442}, "sites": [["Ra", "8c", 0.25, 0.25, 0.25], ["Mg", "4a", 0, 0, 0], ["Np", "4b", 0.5, 0.5, 0.5], ["O", "24e", 0.2532, 0, 0]]}}, "notes_on_the_results": {"notes": ["Through its 12 O, Ra shares faces with 6 Ra, 4 Mg and 4 Np, and corners with 12 Ra. Through its 6 O, Mg shares faces with 8 Ra, and corners with 6 Np. Through its 6 O, Np shares faces with 8 Ra, and corners with 6 Mg.", "The relaxed crystal is itself among the listed phases, one built by analogy with a form of Ba₂MgUO₆.", "Occupations of the f shells' natural orbitals, out of 1 for each spin, with U = 1 eV on Np: Np, majority 1.00, 0.36 × 3, 0.14 × 3 and minority 0.26 × 3, 0.13 × 3, 0.00. These 5f orbitals are found without spin–orbit coupling, which would mix them, so the real states are combinations of them.", "The electrons with a U may settle in several states, and this is the lowest that a search found in this cell."]}, "run_times": {"relaxation_and_ground_state": ["r²SCAN+U single point, 11 runs: from 8 s (10 atoms, 4×4×4 k-mesh, light settings) to 54 s (20 atoms, 36 k-points, spin-polarised, light settings) on 4 vCPUs (Intel Xeon), summing to 5.8 min.", "r²SCAN+U single point (20 atoms, 216 k-points, spin-polarised): 21 s on 16 vCPUs (Intel Xeon).", "r²SCAN+U search for the lowest filling of the orbitals, 2 runs (spin-polarised, light settings): 29 s (20 atoms, 8 k-points) and 57 s (10 atoms, 16 k-points) on 4 vCPUs (Intel Xeon).", "r²SCAN+U relaxation (10 atoms, 4×4×4 k-mesh, spin-polarised, 5 steps): 51 s on 4 vCPUs (Intel Xeon).", "r²SCAN+U single point with band energies, 3 runs (20 atoms, spin-polarised): from 17 s (36 k-points, bands at 14 k-points) to 1.8 min (216 k-points, bands at 88 k-points) on 16 vCPUs (Intel Xeon), summing to 3.5 min.", "r²SCAN+U+SOC single point with band energies, 2 runs (20 atoms, 36 k-points): 2.6 min (bands at 14 k-points) and 17 min (with a search for the band edges over many further k-points) on 16 vCPUs (Intel Xeon).", "Together these used 6.7 vCPU-hours."]}}